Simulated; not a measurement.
{"formula": "IrSi3P2", "space_group": "P1", "property": "effective masses", "method": {"name": "r²SCAN without spin–orbit coupling or phonons, as the bare bands' conductivity masses, averaged over each edge's carriers at 300 K", "program": "The DFT code and BoltzTraP2 26.3.1"}, "notes": ["A carrier's mass is the harmonic mean over directions.", "The distance to the next band is the least at one k-point, among the states within 0.1 eV of the edge.", "Coordinates of k are in the reciprocal axes of the conventional cell."], "caution": "Some of these results are doubtful; see the notes after them.", "values": {"electron_mass_mₑ": 0.33, "electron_masses_by_direction_mₑ": {"at 6° from [101]": 0.14, "at 21° from [1−1−1]": 0.71, "at 22° from [110]": 1.4}, "electron_density_of_states_mass_mₑ": 0.49, "effective_density_of_conduction_states_at_300_K_per_cm3": 8.7e+18, "conduction_bottom_at": "Γ", "distance_to_the_next_conduction_band_eV": 1.04, "hole_mass_mₑ": 0.59, "hole_masses_by_direction_mₑ": {"at 25° from the normal to the bc plane": 0.44, "at 8° from [10−1]": 0.65, "at 2° from b": 0.78}, "hole_density_of_states_mass_mₑ": 0.93, "effective_density_of_valence_states_at_300_K_per_cm3": 2.2e+19, "valence_top_at": "near k = (0.35, −0.64, 0.25)", "distance_to_the_next_valence_band_eV": 0.52}, "structure": {"cell": {"a": 5.12, "b": 5.512, "c": 7.581, "alpha": 94.83, "beta": 93.4, "gamma": 109.32}, "sites": [["Ir", "1a", 0, 0, 0], ["Ir", "1a", 0.1248, 0.2476, 0.3958], ["Si", "1a", 0.1921, 0.7263, 0.8242], ["Si", "1a", 0.339, 0.998, 0.2262], ["Si", "1a", 0.4796, 0.2811, 0.6398], ["Si", "1a", 0.6946, 0.6108, 0.0847], ["Si", "1a", 0.7762, 0.2468, 0.1703], ["Si", "1a", 0.8132, 0.8711, 0.4942], ["P", "1a", 0.3161, 0.3879, 0.8979], ["P", "1a", 0.4302, 0.6502, 0.3099], ["P", "1a", 0.6303, 0.965, 0.7504], ["P", "1a", 0.9207, 0.5218, 0.5714]], "relaxed_in": "r²SCAN", "starting_structure": "a calculated one from the Alexandria database"}, "ground_state": {"method": "r²SCAN", "program": "dft", "energy_above_hull_meV_per_atom": 84, "magnetic_order": "none"}, "notes_on_the_results": {"notes": ["The gap of these bands, 0.63 eV, is well under HSE06's with spin–orbit coupling, 1.08, so a light band's mass is probably too light.", "The remaining notes are on the crystal's structure and ground state.", "At its size, the gap in r²SCAN is typically 20 to 40% too narrow, by our tests, and can be under half the real one."], "on_the_method": {"known_error": "These bands' gap is far from HSE06's, which our tests don't cover, and a light band's mass can then be off by a factor of two or more."}}, "run_times": {"this_property": ["r²SCAN single point with band energies, 5 runs (12 atoms, 120 k-points): from 11 s (bands at 141 k-points) to 23 s (bands at 298 k-points) on 16 vCPUs (AMD EPYC), summing to 83 s.", "r²SCAN single point with band energies (12 atoms, 120 k-points, bands at 1 k-point): 20 s on 4 vCPUs (AMD EPYC).", "BoltzTraP2, band interpolation and Boltzmann transport (12 atoms, 3 bands, 648 irreducible k-points): 12 s on 4 vCPUs (AMD EPYC).", "Together these used 24 vCPU-minutes."]}}